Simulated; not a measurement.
{"formula": "SrPd12P6", "space_group": "R-3m", "property": "optical response and colour of a metal", "method": {"name": "r²SCAN", "program": "dft", "known_error": "In our tests on 21 metals, its reflectance near 633 nm missed the measured one by 4 percentage points in the median, but by 19 to 28 in copper, TiN and AuAl₂, and in an earlier test by 38 in VN."}, "notes": ["The spectrum is that of independent particles, without local fields or spin–orbit coupling. The free electrons' damping isn't calculated, but taken as 0.1 eV. The transitions between bands are smeared by 0.1 eV, and their lifetimes, which would smooth peaks and dips, are left out.", "A reflectance is a flat surface's at normal incidence, and the colour is that of its mirror reflection in daylight. They and ε are means over polarisations. The film is free-standing and has that mean ε, and the sunlight is AM1.5G. The sphere is far smaller than the wavelength, and a value for a range is a mean over photon energy. The dip is the lowest clear local minimum from 390 to 750 nm, and its place is only rough.", "The lowest plasmon is taken as the first energy at which ε₁ rises through zero with an ε₂ under 2, or under 5 if that zero is sharp. The strongest peak of energy loss can lie far higher. Over 8 eV ε₁ often grazes zero, so the plasmon can be many eV wide, and another zero could have counted. Its energy hasn't been tested against measurement."], "structure": {"cell": {"a": 10.976, "c": 8.907}, "sites": [["Sr", "3a", 0, 0, 0], ["Pd", "18g", 0.3723, 0, 0.5], ["Pd", "18h", 0.091, 0.909, 0.3641], ["P", "18h", 0.1441, 0.8559, 0.6225]], "relaxed_in": "r²SCAN", "starting_structure": "a calculated one from the Alexandria database"}, "values": {"unscreened_plasma_energy_of_free_electrons_eV": 2.0, "polarisation_of_plasmon_and_onset": "none, as they are those of the mean ε", "lowest_plasmon_eV": 17.5, "interband_onset_eV": null, "reflectance_percent": {"450 nm": 39, "550 nm": 42, "633 nm": 50, "650 nm": 51}, "permittivity_at_633_nm": {"ε1": -1.7, "ε2": 14}, "dip_in_reflectance": {"wavelength_nm": 400, "reflectance_percent": 34}, "interband_ε2": {"0.5 eV": 52, "0.75 eV": 50, "1 eV": 38, "1.25 eV": 23, "1.5 eV": 23, "2 eV": 13, "3 eV": 8.7, "5 eV": 7.3}, "plasmonic_quality_−ε1/ε2_at_633_nm": 0.13, "colour_CIELAB": {"L*": 72, "a*": 4, "b*": 6, "C*": 7}, "sunlight_absorbed_by_an_opaque_piece_percent": 47, "daylight_through_a_10_nm_film_percent": 37, "width_of_hyperbolic_range_eV": 0.0, "absorption_of_a_small_sphere_in_water_um2_per_um3": {"400 to 700 nm": 20, "700 to 1350 nm": 5.9}, "mean_interband_ε2_from_800_to_2500_nm": 37}, "ground_state": {"method": "r²SCAN", "program": "dft", "energy_above_hull_meV_per_atom": 73, "magnetic_order": "none"}, "notes_on_the_results": {"notes": ["The free electrons' plasma energy is 2.00 eV (2.0 across c and 2.1 along c). The mean ε₁ first rises through zero at 0.33 eV, but with an ε₂ of 77 that is too damped to count as a plasmon. The lowest zero that is sharp, or has little loss, is the plasmon at 17.50 eV.", "The mean ε₂ of the transitions between bands is already over 1 at 0.3 eV, the lowest energy that is looked at, so no onset is given. A clear window, in which it stays under 1 just above the plasmon, is looked for only where the plasmon lies under 5 eV.", "At 633 nm, depending on the polarisation, it reflects 48% across c and 53% along c, a contrast of 5 points.", "The absorption of a small sphere of it in water has no strong, clear peak between 0.5 and 5 eV, but rises to 55 μm² per μm³ by 5 eV. The sphere's plasmon needs ε₁ near −3.5 and a small ε₂.", "From 5.04 eV to 6.22 eV, ε₁ is negative for one polarisation and positive for another, and that is the widest of several such stretches. But to count as hyperbolic it has to be larger in size than ε₂ in both, and no such range is 0.05 eV wide. Within that stretch it comes nearest at 5.64 eV, where ε is 1.4 + 5.5i across c and −1.3 + 6.8i along c."]}, "run_times": {"this_property": ["r²SCAN single point with independent-particle optics (19 atoms, 208 k-points, 287 bands, k·p interpolation between the k-points): 3.5 min on 4 vCPUs (Intel Xeon)."]}}